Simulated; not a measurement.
{"formula": "AlNb2Te4", "space_group": "P2_1/c", "property": "electric field gradients and quadrupole couplings", "method": {"name": "r²SCAN+rVV10", "program": "dft", "known_error": "In our tests on 74 crystals, none a known magnet or with a U, 83 quadrupole couplings lay typically 10% from the measured ones, but small ones can be far off, and in four salts with nearly degenerate d orbitals Fe's Mössbauer splittings were mostly 1.6 to 3 times too large."}, "notes": ["The gradients are for atoms at rest. Vzz is the tensor's principal value of largest size. A coupling is the size of eQVzz/h, for the isotope's tabulated quadrupole moment Q (Stone, IAEA, INDC(NDS)-0833, 2021). A site's number counts its element's sites in the structure's order.", "Spin–orbit coupling is left out, which can move the gradients at and beside Te. In our tests it moved some heavy elements' by next to nothing, and Bi's in Bi₂Se₃ by over half.", "The gradients are those of the magnetic state, whose order, uneven filling of the orbitals or slight distortion can give a site a gradient or an asymmetry that the structure's symmetry forbids. Where it makes a site's atoms differ, the largest is given. An NQR line leaves out the hyperfine field of that order, which would split it."], "caution": "The crystal's structure or ground state is in some doubt; see the notes after the results.", "values": {"sites": {"Al": {"Vzz_1e21_V_per_m2": -3.76, "asymmetry": 0.67, "Vzz_axis": "at 87° to its shortest bond (to Te)", "isotope": "27Al", "quadrupole_coupling_size_MHz": 13.3, "highest_NQR_line_MHz": 3.73}, "Nb1": {"Vzz_1e21_V_per_m2": -7.43, "asymmetry": 0.42, "isotope": "93Nb", "quadrupole_coupling_size_MHz": 57.5, "highest_NQR_line_MHz": 9.45}, "Nb2": {"Vzz_1e21_V_per_m2": -7.36, "asymmetry": 0.42, "isotope": "93Nb", "quadrupole_coupling_size_MHz": 56.9, "highest_NQR_line_MHz": 9.35}, "Te1": {"Vzz_1e21_V_per_m2": -13.3, "asymmetry": 0.03}, "Te2": {"Vzz_1e21_V_per_m2": -13.2, "asymmetry": 0.05}, "Te3": {"Vzz_1e21_V_per_m2": -13.4, "asymmetry": 0.05}, "Te4": {"Vzz_1e21_V_per_m2": -13.1, "asymmetry": 0.04}}}, "structure": {"cell": {"a": 6.488, "b": 8.158, "c": 14.783, "beta": 107.96}, "sites": [["Al", "4e", 0.25, 0.1244, 0.2493], ["Nb", "4e", 0.1465, 0.7148, 0.7495], ["Nb", "4e", 0.3529, 0.0364, 0.7506], ["Te", "4e", 0.0628, 0.014, 0.3797], ["Te", "4e", 0.1203, 0.5151, 0.3809], ["Te", "4e", 0.3799, 0.7332, 0.1198], ["Te", "4e", 0.4381, 0.2359, 0.1197]], "relaxed_in": "r²SCAN+rVV10", "starting_structure": "a guess, made by putting other elements into another crystal's structure, and relaxing or resizing it with learned potentials"}, "ground_state": {"method": "r²SCAN+rVV10", "program": "dft", "energy_above_hull_meV_per_atom": 0, "magnetic_order": "ferromagnetic", "kind_of_order_is_decided_in_this_method": false}, "notes_on_the_results": {"notes": ["By Löwdin's projections, Al's p orbital along the axis of Vzz holds 0.95 electrons, and the two across it 0.64 each on average. These counts move charge from anions to cations, so they compare only between sites with like neighbours, and to about 0.03 electron. In our tests such counts followed large changes of a gradient, but not always those of about 10%.", "At Nb1, Nb2, Te1, Te2, Te3 and Te4, a coarser mesh of k-points may change the gradient by up to a quarter, or by 0.04 × 10²¹ V/m² where it is small.", "The remaining notes are on the crystal's structure and ground state.", "The magnetic order is undecided, since the lowest states are too close to rank with confidence. DFT often gives a metal weak moments that the real one lacks, so this one's may not be real."]}, "run_times": {"this_property": ["r²SCAN+rVV10 single point with electric field gradients, 2 runs (28 atoms, spin-polarised): 1.8 min (72 k-points) and 5.8 min (140 k-points) on 16 vCPUs.", "r²SCAN+rVV10 single point (28 atoms, 120 k-points, spin-polarised): 6.0 min on 16 vCPUs (Intel Xeon).", "Together these used 3.6 vCPU-hours."]}}